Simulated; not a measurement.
{"formula": "Cr4Rh3Pt", "space_group": "Pmma", "property": "relaxed structure and formation energy", "method": {"name": "r²SCAN", "program": "dft", "known_error": "On magnetic metals in our tests, it missed measured formation enthalpies by 0.08 eV per atom and volumes by 2% on average. Its competing phases and elements may have used any of our builds. Put on one zero, their energies agreed within 0.13 meV per atom in nine of ten, but about one magnetic run in fifty ended in another state."}, "notes": ["A learned potential took the relaxation's first steps, and DFT finished it. No distortion of lower symmetry was looked for, except any that an order of spins or orbitals brings, so the crystal may be unstable against one.", "In our tests the cohesive energies of 22 transition metals missed by 0.4 eV per atom on average, and a compound carries its elements' errors in proportion.", "The states at the Fermi level are averaged over about 0.1 eV.", "A label such as Cr1 counts that element's sites, in the structure's order.", "The formation energy is relative to antiferromagnetic bcc Cr, fcc Rh and fcc Pt.", "Our list of phases has no other structure of this formula, so none was compared.", "r²SCAN puts the magnetic metals Cr, Fe and Co too low in energy beside many of their compounds, so one that has been made can seem unstable, most of all where that element is among its competing phases. In our tests, the formation energies of CoSb, Co₂P, Zr₂Co, HfCo₂, FeGe, FeSi and Cr₃Si lay about 0.1 to 0.2 eV per atom above measured ones, but those of Pt's alloys with Cr or Fe (CrPt₃, FePt, FePt₃ and Fe₃Pt) lay about as far below.", "r²SCAN can give a metal moments that are too large, or that the real one lacks, and can choose the wrong order.", "r²SCAN's large moments on Cr made several metals' volumes over 5% too large in our tests."], "structure": {"cell": {"a": 8.714, "b": 5.463, "c": 4.635}, "sites": [["Cr", "4g", 0, 0.2484, 0], ["Cr", "4k", 0.25, 0.2468, 0.3495], ["Rh", "2c", 0, 0, 0.5], ["Rh", "2e", 0.25, 0, 0.8542], ["Rh", "2f", 0.25, 0.5, 0.8557], ["Pt", "2d", 0, 0.5, 0.5]], "relaxed_in": "r²SCAN", "before_relaxation": {"source": "a calculated one from the Alexandria database", "space_group": "Pmma", "cell": {"a": 8.608, "b": 5.364, "c": 4.612}, "sites": [["Cr", "4g", 0, 0.2451, 0], ["Cr", "4k", 0.25, 0.2451, 0.3316], ["Rh", "2c", 0, 0, 0.5], ["Rh", "2e", 0.25, 0, 0.8497], ["Rh", "2f", 0.25, 0.5, 0.8523], ["Pt", "2d", 0, 0.5, 0.5]]}}, "values": {"formation_energy_eV_per_atom": -0.21, "energy_above_hull_meV_per_atom": 28, "cohesive_energy_eV_per_atom": 4.7, "band_gap_eV": 0.0, "states_at_fermi_level_per_eV_per_atom": 0.87, "unenhanced_sommerfeld_coefficient_mJ_per_K2_per_mol_of_atoms": 2.05, "density_g_per_cm3": 10.71, "volume_Å3_per_atom": 13.79, "magnetic_order": "antiferromagnetic", "kind_of_order_is_decided_in_this_method": true, "net_moment_μB_per_formula_unit": 0.0, "formation_energy_with_spin_orbit_eV_per_atom": -0.208, "band_gap_with_spin_orbit_eV": 0.0, "states_at_fermi_level_with_spin_orbit_per_eV_per_atom": 0.88, "dimensions_of_bonding": 3, "is_polar": false, "nearest_neighbours_Å": {"Cr–Rh": 2.65, "Cr–Pt": 2.67}, "neighbours": {"Cr1": "6 Rh (2 at 2.65, 2 at 2.66 and 2 at 2.69 Å), 2 Pt at 2.69 Å and 4 Cr (3 at 2.71 and 1 at 2.75 Å) [cuboctahedron]", "Cr2": "6 Rh at 2.66 to 2.72 Å, 2 Pt at 2.67 Å and 4 Cr (1 at 2.70, 2 at 2.71 and 1 at 2.77 Å) [anticuboctahedron]", "Rh1": "8 Cr (4 at 2.66 and 4 at 2.69 Å), 2 Rh at 2.73 Å and 2 Pt at 2.73 Å [cuboctahedron]", "Rh2": "8 Cr (4 at 2.65, 2 at 2.66 and 2 at 2.70 Å) and 4 Rh at 2.73 Å [anticuboctahedron]", "Rh3": "8 Cr (4 at 2.66, 2 at 2.67 and 2 at 2.72 Å), 2 Rh at 2.73 Å and 2 Pt at 2.73 Å [anticuboctahedron]", "Pt": "8 Cr (4 at 2.67 and 4 at 2.69 Å) and 4 Rh at 2.73 Å [cuboctahedron]"}, "lowest_mixture_of_other_formulas": [{"formula": "CrRh", "space_group": "Pmma", "share_of_atoms": 0.75, "formation_energy_eV_per_atom": -0.159, "structure_is_by_analogy": true}, {"formula": "CrPt", "space_group": "P4/mmm", "share_of_atoms": 0.25, "formation_energy_eV_per_atom": -0.477, "structure_is_from": "the Materials Project"}], "energy_above_that_mixture_meV_per_atom": 28}, "notes_on_the_results": {"notes": ["The values with spin–orbit coupling rest on a further run, with no atom moved and the spins started along c. All the others leave it out. The coupling's change in the states at the Fermi level is only rough, above all near a band's edge, since its tetrahedra aren't corrected for the bands' curvature.", "The hull is built from a list of measured and predicted phases of these elements, in the same method. Most of those were relaxed by a learned potential and then loosely by DFT, which in a few left the potential's cell as it was. Where a further search of such a phase's structure and magnetic order ended lower and lowers the hull, that result counts."]}, "run_times": {"relaxation_and_ground_state": ["The learned potential PET-OMat, first guess at the structure, which DFT may not use (16 atoms): 7 s on 4 vCPUs (AMD EPYC).", "r²SCAN single point (16 atoms, 48 k-points, spin-polarised): 45 s on 4 vCPUs (Intel Xeon).", "r²SCAN single point, 60 runs (spin-polarised): from 9 s (16 atoms, 240 k-points, light settings) to 1.7 min (32 atoms, 112 k-points, light settings) on 16 vCPUs, summing to 46 min.", "r²SCAN relaxation, with its SCF unconverged (16 atoms, 180 k-points, spin-polarised): 83 s on 16 vCPUs (AMD EPYC).", "r²SCAN relaxation (16 atoms, 180 k-points, spin-polarised, 10 steps): 22 min on 16 vCPUs (Intel Xeon).", "r²SCAN relaxation, 5 runs (spin-polarised): from 28 s (16 atoms, 180 k-points, 2 steps) to 3.3 min (32 atoms, 90 k-points, 6 steps) on 16 vCPUs (Intel Xeon), summing to 8.6 min.", "r²SCAN single point with band energies (32 atoms, 224 k-points, bands at 120 k-points, spin-polarised): 3.4 min on 16 vCPUs (Intel Xeon).", "r²SCAN single point with density of states (32 atoms, 54 k-points, 432-point k-mesh for the density of states, spin-polarised): 59 s on 16 vCPUs (Intel Xeon).", "r²SCAN+SOC single point with density of states (32 atoms, 54 k-points, 432-point k-mesh for the density of states): 7.6 min on 16 vCPUs (Intel Xeon).", "Together these used 24 vCPU-hours."]}}